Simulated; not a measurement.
{"formula": "CaCrO3", "space_group": "Pnma", "property": "Bader charges", "method": {"name": "r²SCAN+U (U = 1 eV on Cr), with Bader's analysis of the density", "program": "our DFT code", "known_error": "In our tests on over 100 crystals, our DFT code's and VASP's mean charges of an element differed by 0.01 e in the median, and by about 0.3 e at most, in perchlorates, where our DFT code's match a calculation with all the electrons."}, "notes": ["A Bader charge is not an oxidation state: in a salt it's usually smaller, and in an alloy it also counts how the atoms share the space.", "Our own script averages the atoms' charges, and gives any maximum of the density on a bond between two like atoms of a non-metal or metalloid to those atoms.", "The remaining notes are on the crystal's structure and ground state.", "r²SCAN+U can choose the wrong magnetic order, or give one to a crystal that really has none."], "structure": {"cell": {"a": 5.377, "b": 7.401, "c": 5.272}, "sites": [["Ca", "4c", 0.0399, 0.25, 0.4931], ["Cr", "4a", 0, 0, 0], ["O", "4c", 0.4861, 0.25, 0.5682], ["O", "8d", 0.2065, 0.536, 0.7177]], "relaxed_in": "r²SCAN+U (U = 1 eV on Cr)", "starting_structure": "a calculated one from the Materials Project"}, "values": {"mean_charges_e": {"Ca": 1.6, "Cr": 2.08, "O": -1.23}, "mean_basin_volumes_Å3": {"Ca": 10.9, "Cr": 6.7, "O": 11.6}}, "ground_state": {"method": "r²SCAN+U", "program": "our DFT code", "energy_above_hull_meV_per_atom": 46, "magnetic_order": "antiferromagnetic"}, "notes_on_the_results": {"notes": ["The remaining notes are on the crystal's structure and ground state.", "In our tests on oxides of tetravalent or pentavalent Cr, so narrow a gap in r²SCAN with a U was typically a quarter of HSE06's. So it may be several times too narrow, though the only one that we could set against measurement was too wide."]}, "run_times": {"this_property": ["Our DFT code, r²SCAN+U single point with Bader charges (20 atoms, 200 k-points, spin-polarised): 37 s on 16 vCPUs (Intel Xeon)."]}}